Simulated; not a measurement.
{"formula": "La6Se5S", "space_group": "C2/m", "property": "plasma frequency and Fermi velocity", "method": {"name": "r²SCAN+rVV10", "program": "The DFT code and BoltzTraP2 26.3.1", "known_error": "In our tests on 28 metals, its plasma frequencies missed the measured ones by 13% in the median and were mostly too high, most of all in the magnets Fe and FeSn, at 1.7 and 2.6 times the measured."}, "notes": ["BoltzTraP2 interpolated the bands from 3681 irreducible k-points. The sums over the Fermi surface are at 300 K, without spin–orbit coupling. The plasma frequency is Drude's, unscreened. All electrons are taken to have one mean free path λ, which isn't calculated. Correlations that make electrons heavier are left out."], "structure": {"cell": {"a": 7.409, "b": 12.82, "c": 7.403, "beta": 109.49}, "sites": [["La", "4i", 0.2568, 0, 0.7433], ["La", "8j", 0.2423, 0.3379, 0.7412], ["Se", "2a", 0, 0, 0], ["Se", "4g", 0, 0.3298, 0], ["Se", "4h", 0, 0.1662, 0.5], ["S", "2d", 0, 0.5, 0.5]], "relaxed_in": "r²SCAN+rVV10", "starting_structure": "a calculated one from the Alexandria database"}, "values": {"plasma_frequency_eV": 4.18, "rms_fermi_velocity_1e5_m_per_s": 5.47, "resistivity_times_mean_free_path_1e-16_ohm_m2": 16.4, "lowest_plasma_frequency_eV": 3.82, "highest_plasma_frequency_eV": 4.41, "resistivity_times_mean_free_path_along_best_axis_1e-16_ohm_m2": 15.0, "resistivity_times_mean_free_path_along_worst_axis_1e-16_ohm_m2": 18.7}, "ground_state": {"method": "r²SCAN+rVV10", "program": "dft", "energy_above_hull_meV_per_atom": 3, "magnetic_order": "none"}, "notes_on_the_results": {"notes": ["The plasma frequency is 4.41 eV at 5° from a, 4.30 along b and 3.82 at 5° from the normal to the ab plane, with a root mean square of 4.18. On their own k-mesh, these sums have 0.62 states per eV and atom at the Fermi level.", "The resistivity times λ is 15.0 × 10⁻¹⁶ Ω m² at 7° from a, 16.0 along b and 18.7 at 7° from the normal to the ab plane, with a harmonic mean of 16.4."]}, "run_times": {"this_property": ["r²SCAN+rVV10 single point with band energies, 11 runs (12 atoms, 135 k-points): from 23 s (bands at 77 k-points) to 93 s (bands at 1,241 k-points) on 16 vCPUs (AMD EPYC), summing to 9.8 min.", "BoltzTraP2, band interpolation and Boltzmann transport, 4 runs (12 atoms, 7 bands): from 5 s (77 irreducible k-points) to 10 s (1,241 irreducible k-points) on 4 vCPUs (AMD EPYC), summing to 25 s.", "BoltzTraP2, band interpolation and Boltzmann transport (12 atoms, 7 bands, 3,681 irreducible k-points): 40 s on 32 vCPUs (AMD EPYC).", "Together these used 3.0 vCPU-hours."]}}